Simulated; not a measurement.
{"formula": "Fe2Pd4Au3", "space_group": "C2/m", "property": "relaxed structure and formation energy", "method": {"name": "r²SCAN", "program": "dft", "known_error": "On magnetic metals in our tests, it missed measured formation enthalpies by 0.08 eV per atom and volumes by 2% on average. Its competing phases and elements may have used any of our builds. Put on one zero, their energies agreed within 0.13 meV per atom in nine of ten, but about one magnetic run in fifty ended in another state."}, "notes": ["A learned potential took the relaxation's first steps, and DFT finished it. No distortion of lower symmetry was looked for, except any that an order of spins or orbitals brings, so the crystal may be unstable against one.", "The values with spin–orbit coupling rest on a further run, with no atom moved and the spins started along c. All the others leave it out.", "The hull is built from a list of measured and predicted phases of these elements, in the same method. Most of those were relaxed by a learned potential and then loosely by DFT, which in a few left the potential's cell as it was.", "In our tests the cohesive energies of 22 transition metals missed by 0.4 eV per atom on average, and a compound carries its elements' errors in proportion.", "The states at the Fermi level are averaged over about 0.1 eV.", "A label such as Pd1 counts that element's sites, in the structure's order.", "The formation energy is relative to ferromagnetic bcc Fe, fcc Pd (ferromagnetic in r²SCAN, unlike the real metal; the moments lower that metal by about 10 meV per Pd atom) and fcc Au.", "Our list of phases has no other structure of this formula, so none was compared.", "r²SCAN puts the magnetic metals Cr, Fe and Co too low in energy beside many of their compounds, so one that has been made can seem unstable, most of all where that element is among its competing phases. In our tests, the formation energies of CoSb, Co₂P, Zr₂Co, HfCo₂, FeGe, FeSi and Cr₃Si lay about 0.1 to 0.2 eV per atom above measured ones, but those of Pt's alloys with Cr or Fe (CrPt₃, FePt, FePt₃ and Fe₃Pt) lay about as far below.", "r²SCAN can give a metal moments that are too large, or that the real one lacks, and can choose the wrong order."], "structure": {"cell": {"a": 9.218, "b": 2.811, "c": 11.594, "beta": 113.53}, "sites": [["Fe", "4i", 0.4487, 0, 0.7799], ["Pd", "4i", 0.2131, 0, 0.8853], ["Pd", "4i", 0.3163, 0, 0.3242], ["Au", "2a", 0, 0, 0], ["Au", "4i", 0.1026, 0, 0.437]], "relaxed_in": "r²SCAN", "before_relaxation": {"source": "a calculated one from the Alexandria database", "space_group": "C2/m", "cell": {"a": 9.283, "b": 2.812, "c": 11.694, "beta": 112.58}, "sites": [["Fe", "4i", 0.4486, 0, 0.7804], ["Pd", "4i", 0.2145, 0, 0.8855], ["Pd", "4i", 0.3182, 0, 0.3243], ["Au", "2a", 0, 0, 0], ["Au", "4i", 0.1033, 0, 0.4369]]}}, "values": {"formation_energy_eV_per_atom": -0.076, "energy_above_hull_meV_per_atom": 68, "cohesive_energy_eV_per_atom": 4.08, "band_gap_eV": 0.0, "states_at_fermi_level_per_eV_per_atom": 0.65, "unenhanced_sommerfeld_coefficient_mJ_per_K2_per_mol_of_atoms": 1.53, "density_g_per_cm3": 13.6, "volume_Å3_per_atom": 15.3, "magnetic_order": "ferromagnetic", "kind_of_order_is_decided_in_this_method": true, "net_moment_μB_per_formula_unit": 7.48, "formation_energy_with_spin_orbit_eV_per_atom": -0.084, "band_gap_with_spin_orbit_eV": 0.0, "states_at_fermi_level_with_spin_orbit_per_eV_per_atom": 0.65, "dimensions_of_bonding": 3, "is_polar": false, "nearest_neighbours_Å": {"Fe–Pd": 2.65, "Fe–Au": 2.75, "Pd–Au": 2.76}, "neighbours": {"Fe": "6 Pd (4 at 2.65, 1 at 2.87 and 1 at 2.89 Å), 4 Au (2 at 2.75 and 2 at 2.78 Å) and 2 Fe at 2.81 Å [cuboctahedron]", "Pd1": "3 Fe (2 at 2.65 and 1 at 2.89 Å), 6 Pd (2 at 2.72, 2 at 2.81 and 2 at 2.84 Å) and 3 Au (1 at 2.78 and 2 at 2.82 Å) [cuboctahedron]", "Pd2": "3 Fe (2 at 2.65 and 1 at 2.87 Å), 4 Pd (2 at 2.72 and 2 at 2.81 Å) and 5 Au (1 at 2.76, 2 at 2.81 and 2 at 2.92 Å) [cuboctahedron]", "Au1": "6 Pd (2 at 2.78 and 4 at 2.82 Å), 4 Fe at 2.78 Å and 2 Au at 2.81 Å [cuboctahedron]", "Au2": "2 Fe at 2.75 Å, 5 Pd (1 at 2.76, 2 at 2.81 and 2 at 2.92 Å) and 5 Au (2 at 2.81, 1 at 2.82 and 2 at 2.88 Å) [cuboctahedron]"}, "lowest_mixture_of_other_formulas": [{"formula": "FePd2Au", "space_group": "P4/mmm", "share_of_atoms": 0.786, "formation_energy_eV_per_atom": -0.16, "structure_is_from": "OQMD"}, {"formula": "Pd3Au8", "space_group": "C2/m", "share_of_atoms": 0.188, "formation_energy_eV_per_atom": -0.099, "structure_is_from": "Alexandria"}, {"formula": "Fe", "share_of_atoms": 0.026}], "energy_above_that_mixture_meV_per_atom": 68}, "run_times": {"relaxation_and_ground_state": ["The learned potential PET-OMat, first guess at the structure, which DFT may not use (9 atoms): 8 s on 4 vCPUs (AMD EPYC).", "r²SCAN single point, 2 runs (9 atoms): 18 s (80 k-points, spin-polarised) and 19 s (405 k-points, light settings) on 4 vCPUs (AMD EPYC).", "r²SCAN single point, 22 runs (spin-polarised): from 10 s (9 atoms, 392 k-points, light settings) to 3.4 min (36 atoms, 128 k-points, light settings) on 16 vCPUs, summing to 18 min.", "r²SCAN relaxation, 5 runs (spin-polarised): from 25 s (9 atoms, 320 k-points, 6 steps) to 2.0 min (18 atoms, 144 k-points, 6 steps) on 16 vCPUs, summing to 6.0 min.", "r²SCAN single point (18 atoms, 196 k-points, spin-polarised, light settings): 45 s on 16 vCPUs (AMD EPYC).", "r²SCAN single point with band energies (9 atoms, 960 k-points, bands at 464 k-points, spin-polarised): 55 s on 16 vCPUs (AMD EPYC).", "r²SCAN single point with density of states (9 atoms, 144 k-points, 1,152-point k-mesh for the density of states, spin-polarised): 17 s on 16 vCPUs (AMD EPYC).", "r²SCAN+SOC single point with density of states (9 atoms, 144 k-points, 1,152-point k-mesh for the density of states): 64 s on 16 vCPUs (AMD EPYC).", "Together these used 7.3 vCPU-hours."]}}